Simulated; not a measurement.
{"formula": "MoTe2", "space_group": "P6_3/mmc", "property": "core-level binding energy in X-ray photoemission", "of": {"line": "Mo 3d5/2"}, "method": {"name": "HSE06 without the valence electrons' spin–orbit coupling, with a core electron taken out of one atom in a supercell of 54 atoms, and the valence electrons relaxed (ΔSCF)", "program": "dft", "known_error": "In our tests without moments, this calculation in HSE06 put 15 measured lines of elements past Ti too low by 0.4 to 2.8 eV, so only differences between one element's crystals should be set against measurements."}, "notes": ["The hole leaves the supercell charged. The DFT code adds 0.10 eV for its periodic images, with the electrons' permittivity of 8.7 to 18.8 that it gives in r²SCAN.", "Counted from the valence band's top, an energy tells as much of that top as of the atom's charge, and a spectrum that is counted from the Fermi level would lie higher.", "If the valence band's top is mainly of the p states of Te, spin–orbit coupling would raise it, and the energy with it, by tenths of an eV.", "The energies are the calculation's own, with no measured line to set their scale. In the supercell, the DFT code's search for a lower state of the electrons was off. Satellites, vibrations and surfaces are left out.", "The remaining notes are on the crystal's structure and ground state.", "Without spin–orbit coupling, a narrow gap in r²SCAN+rVV10 of a compound of Sb, Te, Hg or Tl can be too wide as well as too narrow."], "structure": {"cell": {"a": 3.542, "c": 14.18}, "sites": [["Mo", "2c", "1/3", "2/3", 0.25], ["Te", "4f", "1/3", "2/3", 0.6234]], "relaxed_in": "r²SCAN+rVV10", "starting_structure": "a measured one from the Crystallography Open Database"}, "values": {"binding_energy_from_the_valence_band_top_eV": 226.69, "counted_from": "the valence band's top"}, "ground_state": {"method": "r²SCAN+rVV10", "program": "dft", "energy_above_hull_meV_per_atom": 0, "magnetic_order": "none"}, "notes_on_the_results": {"notes": ["The same calculation in plain r²SCAN gives 228.36 eV. Part of that difference is the core's own, and alike in all of the element's crystals."]}, "run_times": {"this_property": ["HSE06 single point (6 atoms, 72 k-points): 13 s on 16 vCPUs (AMD EPYC).", "r²SCAN DFPT permittivity and Born charges with their ground state (6 atoms, 300 k-points, 300-point k-mesh for the density and further k-points of its own for the field's response): 12 s on 16 vCPUs (AMD EPYC).", "pydefect, image-charge correction: 2 s on 4 vCPUs (AMD EPYC).", "HSE06 ΔSCF core-level binding energy from a ground state and a spin-polarised core-hole run (54 atoms, 2×2×2 k-mesh): 29 min on 32 vCPUs (AMD EPYC).", "r²SCAN+rVV10 single point (6 atoms, 72 k-points): 4 s on 4 vCPUs (AMD EPYC).", "r²SCAN single point (6 atoms, 72 k-points): 4 s on 4 vCPUs (AMD EPYC).", "r²SCAN ΔSCF core-level binding energy from a ground state and a spin-polarised core-hole run (54 atoms, 2×2×2 k-mesh): 2.2 min on 16 vCPUs (AMD EPYC).", "Together these used 16 vCPU-hours."]}}